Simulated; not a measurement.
{"formula": "La8CSe4S3", "space_group": "R-3m", "property": "relaxed structure and formation energy", "method": {"name": "r²SCAN+rVV10", "program": "dft"}, "notes": ["A learned potential took the relaxation's first steps, and DFT finished it. No distortion of lower symmetry was looked for, except any that an order of spins or orbitals brings, so the crystal may be unstable against one.", "The hull is built from a list of measured and predicted phases of these elements, in the same method. Most of those were relaxed by a learned potential and then loosely by DFT, which in a few left the potential's cell as it was.", "The states at the Fermi level are averaged over about 0.1 eV.", "A label such as La1 counts that element's sites, in the structure's order.", "Our list of phases has no other structure of this formula, so none was compared."], "structure": {"cell": {"a": 8.351, "c": 20.849}, "sites": [["La", "6c", 0, 0, 0.2551], ["La", "18h", 0.1559, 0.8441, 0.0738], ["C", "3a", 0, 0, 0], ["Se", "3b", 0, 0, 0.5], ["Se", "9d", 0.5, 0, 0.5], ["S", "9e", 0.5, 0, 0]], "relaxed_in": "r²SCAN+rVV10", "before_relaxation": {"source": "a calculated one from the Alexandria database", "space_group": "R-3m", "cell": {"a": 8.376, "c": 20.932}, "sites": [["La", "6c", 0, 0, 0.2554], ["La", "18h", 0.1558, 0.8442, 0.0735], ["C", "3a", 0, 0, 0], ["Se", "3b", 0, 0, 0.5], ["Se", "9d", 0.5, 0, 0.5], ["S", "9e", 0.5, 0, 0]]}}, "values": {"formation_energy_eV_per_atom": -2.113, "energy_above_hull_meV_per_atom": 0, "cohesive_energy_eV_per_atom": 5.96, "band_gap_eV": 0.0, "states_at_fermi_level_per_eV_per_atom": 0.44, "unenhanced_sommerfeld_coefficient_mJ_per_K2_per_mol_of_atoms": 1.04, "density_g_per_cm3": 6.07, "volume_Å3_per_atom": 26.23, "magnetic_order": "none", "dimensions_of_bonding": 3, "is_polar": false, "nearest_neighbours_Å": {"La–C": 2.73, "La–S": 2.91, "La–Se": 3.03}, "neighbours": {"La1": "3 S at 2.91 Å and 3 Se at 3.03 Å [LaS₃Se₃ octahedron]", "La2": "1 C at 2.73 Å, 2 S at 2.93 Å, 3 Se (2 at 3.04 and 1 at 3.22 Å) and 4 La (2 at 3.81 and 2 at 3.91 Å) [LaCS₂Se₃ octahedron, angles 84 to 95°]", "C": "6 La at 2.73 Å", "Se1": "6 La at 3.22 Å", "Se2": "6 La (2 at 3.03 and 4 at 3.04 Å)", "S": "6 La (2 at 2.91 and 4 at 2.93 Å)"}, "lowest_mixture_of_other_formulas": [{"formula": "La6CSe3S2", "space_group": "C2/m", "share_of_atoms": 0.75, "formation_energy_eV_per_atom": -2.028, "structure_is_from": "Alexandria"}, {"formula": "LaS", "space_group": "Fm-3m", "share_of_atoms": 0.125, "formation_energy_eV_per_atom": -2.466, "structure_is_from": "the Materials Project"}, {"formula": "LaSe", "space_group": "Fm-3m", "share_of_atoms": 0.125, "formation_energy_eV_per_atom": -2.274, "structure_is_from": "the Materials Project"}], "energy_above_that_mixture_meV_per_atom": 0}, "notes_on_the_results": {"notes": ["Through its 3 Se and 3 S, La1 shares edges with 12 La, and corners with 6 La (La–S/Se–La 180°). Through its 1 C, 3 Se and 2 S, La2 shares edges with 12 La, and corners with 6 La (La–C/S/Se–La 180°).", "The formation energy is relative to double hcp La, graphite, trigonal Se and orthorhombic S₈.", "No lower state came from starting with parallel spins."], "on_the_method": {"known_error": "On compounds with a large volume per atom in our tests, it missed measured formation enthalpies by 0.06 eV per atom and volumes by 1.7% on average. Its competing phases and elements may have used any of our builds. Put on one zero, their energies agreed within 0.13 meV per atom in nine of ten, but about one magnetic run in fifty ended in another state."}}, "run_times": {"relaxation_and_ground_state": ["The learned potential PET-MAD, first guess at the structure, which DFT may not use (16 atoms): 11 s on 4 vCPUs (AMD EPYC).", "r²SCAN+rVV10 single point, 2 runs (16 atoms): 15 s (108 k-points, light settings) and 21 s (3×3×3 k-mesh, spin-polarised) on 4 vCPUs (AMD EPYC).", "r²SCAN+rVV10 single point, 3 runs (16 atoms): from 11 s (108 k-points, spin-polarised, light settings) to 21 s (8×8×8 k-mesh) on 16 vCPUs (AMD EPYC), summing to 46 s.", "r²SCAN+rVV10 relaxation (16 atoms, 98 k-points, 4 steps): 14 s on 16 vCPUs (AMD EPYC).", "r²SCAN+rVV10 single point with band energies (16 atoms, 5×5×5 k-mesh, bands at 65 k-points): 19 s on 16 vCPUs (AMD EPYC).", "Together these used 24 vCPU-minutes."]}}